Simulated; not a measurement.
{"formula": "CsTlSnSe2", "space_group": "C2/m", "property": "orbital make-up of the electronic states", "method": {"name": "r²SCAN+rVV10, with Löwdin's projections of the states", "program": "our DFT code", "known_error": "In our tests on 61 crystals, our DFT code and VASP agreed within 0.05 eV on a centre and 1 point on a share nine times in ten, but another choice of orbitals often changes a share by 10 to 60% of itself, and typically moves a centre by 0.1 eV, or by 0.3 for an early metal's d and 0.7 for a metal's p."}, "notes": ["Our DFT code projects the states on free atoms' orbitals, made orthogonal by Löwdin's method, and our own script averages over energy, so counts and shares are approximate.", "A shell's centre is the mean energy of the middle 80% of its filled states, over all its element's atoms, and its marks are the means around their 10% and 90% points. Its count includes its share of the bonds, so a formally empty shell has one too.", "Energies are from the valence-band top, and states are counted down to −17 eV. A shell may have gaps between its marks, so its centre is a mean and needn't be a level. Weight in a distant band can pull a mark far out, and the centre too.", "The shares of the highest filled and the lowest empty state are means over any states that are degenerate with them. Those within 0.3 eV can differ, since a flatter band nearby can outweigh that state.", "The rest of the states lies in shells that aren't named, such as most elements' outer s, or in no orbital, as between the atoms. Most metals' empty p shells aren't projected on, so their neighbours' counts and shares take in part of that weight.", "The empty d shell of Cs isn't projected on, so the other atoms' shares take in part of that weight.", "These states are calculated without spin–orbit coupling, which would split Cs 5p, Se 4p, Sn 5p and Tl 6p.", "The remaining notes are on the crystal's structure and ground state.", "Without spin–orbit coupling, a narrow gap in r²SCAN+rVV10 of a compound of Sb, Te, Hg or Tl can be too wide as well as too narrow."], "caution": "The crystal's structure or ground state is in some doubt; see the notes after the results.", "values": {"filled_shells": {"Cs 5p": {"electrons_per_atom": 5.9, "centre_eV": -8.79, "lower_mark_eV": -9.1, "upper_mark_eV": -8.5}, "Tl 6s": {"electrons_per_atom": 1.8, "centre_eV": -4.81, "lower_mark_eV": -6.1, "upper_mark_eV": -1.1}, "Tl 6p": {"electrons_per_atom": 1.1, "centre_eV": null, "lower_mark_eV": null, "upper_mark_eV": -0.9}, "Sn 5s": {"electrons_per_atom": 1.7, "centre_eV": -5.97, "lower_mark_eV": -9.6, "upper_mark_eV": -0.8}, "Sn 5p": {"electrons_per_atom": 2.0, "centre_eV": null, "lower_mark_eV": null, "upper_mark_eV": -0.9}, "Se 4p": {"electrons_per_atom": 4.7, "centre_eV": -2.1, "lower_mark_eV": -5.1, "upper_mark_eV": -0.7}}, "shares_within_0.3_eV_of_the_valence_band_top_percent": {"Se 4p": 63, "Sn 5s": 16, "Sn 5p": 11, "Tl 6s": 3, "Tl 6p": 2, "the rest": 4}, "shares_within_0.3_eV_of_the_conduction_band_bottom_percent": {"Sn 5p": 47, "Se 4p": 14, "Tl 6p": 13, "Sn 5s": 9, "Tl 6s": 1, "the rest": 16}, "shares_of_the_highest_filled_state_percent": {"Se 4p": 68, "Sn 5s": 18, "Sn 5p": 6, "Tl 6s": 3, "Tl 6p": 1, "the rest": 3}, "shares_of_the_lowest_empty_state_percent": {"Sn 5p": 46, "Tl 6p": 18, "Se 4p": 10, "Sn 5s": 9, "Tl 6s": 1, "the rest": 16}}, "structure": {"cell": {"a": 17.015, "b": 4.255, "c": 12.295, "beta": 126}, "sites": [["Cs", "4i", 0.2342, 0, 0.1983], ["Tl", "4i", 0.0999, 0, 0.4633], ["Sn", "4i", 0.4642, 0, 0.1175], ["Se", "4i", 0.1046, 0, 0.818], ["Se", "4i", 0.3573, 0, 0.6638]], "relaxed_in": "r²SCAN+rVV10", "starting_structure": "a calculated one from the Alexandria database"}, "ground_state": {"method": "r²SCAN+rVV10", "program": "our DFT code", "energy_above_hull_meV_per_atom": 51, "magnetic_order": "none"}, "notes_on_the_results": {"notes": ["Part of Tl 6p lies far down, among the s bands, which pull its lower mark down to −12.4 eV, and can pull its centre too, which comes out at −3.40 eV, so neither is given as a value.", "Part of Sn 5p lies far down, among the s bands, which pull its lower mark down to −11.0 eV, and can pull its centre too, which comes out at −3.19 eV, so neither is given as a value.", "The highest energy at which Cs 5p holds most of the states is −8.50 eV, and the next band begins 1.30 eV above that.", "The remaining notes are on the crystal's structure and ground state.", "The crystal's strongest bonds, judged by their lengths, formed layers before its relaxation, and now form a three-dimensional network."]}, "run_times": {"this_property": ["Our DFT code, r²SCAN+rVV10 single point with density of states (10 atoms, 7×7×7 k-mesh, 14×14×14 k-mesh for the density of states): 66 s on 16 vCPUs (AMD EPYC)."]}}